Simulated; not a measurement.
{"formula": "Pd7InSb2P2", "space_group": "I4/mmm", "property": "Bader charges", "method": {"name": "r²SCAN, with Bader's analysis of the density", "program": "our DFT code", "known_error": "In our tests on over 100 crystals, our DFT code's and VASP's mean charges of an element differed by 0.01 e in the median, and by about 0.3 e at most, in perchlorates, where our DFT code's match a calculation with all the electrons."}, "notes": ["Sites are numbered by element in the order of the structure's list, and are given only where an element's atoms differ by 0.05 e or more.", "A Bader charge is not an oxidation state: in a salt it's usually smaller, and in an alloy it also counts how the atoms share the space.", "Our own script averages the atoms' charges, and gives any maximum of the density on a bond between two like atoms of a non-metal or metalloid to those atoms.", "Electrons between the atoms, as in an electride, count as an atom's unless the density has a maximum there.", "The values leave out spin–orbit coupling."], "values": {"mean_charges_e": {"Pd": -0.25, "In": 0.81, "Sb": 0.41, "P": 0.07}, "charges_of_unlike_sites_e": {"Pd1": -0.4, "Pd2": -0.37, "Pd3": -0.16}, "mean_basin_volumes_Å3": {"Pd": 17.8, "In": 14.8, "Sb": 24.4, "P": 17.4}}, "structure": {"cell": {"a": 3.886, "c": 29.519}, "sites": [["Pd", "2a", 0, 0, 0], ["Pd", "4e", 0, 0, 0.1955], ["Pd", "8g", 0, 0.5, 0.0728], ["In", "2b", 0, 0, 0.5], ["Sb", "4e", 0, 0, 0.2871], ["P", "4e", 0, 0, 0.1163]], "relaxed_in": "r²SCAN", "starting_structure": "a calculated one from the Alexandria database"}, "ground_state": {"method": "r²SCAN", "program": "our DFT code", "energy_above_hull_meV_per_atom": 82, "magnetic_order": "none"}, "run_times": {"this_property": ["Our DFT code, r²SCAN single point with Bader charges (12 atoms, 400 k-points): 31 s on 4 vCPUs (Intel Xeon)."]}}